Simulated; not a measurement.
{"formula": "Ta3FeRu4", "space_group": "Pmmm", "property": "Mössbauer parameters", "of": {"nucleus": "99Ru"}, "method": {"name": "r²SCAN", "program": "dft", "known_error": "In our tests its isomer shifts missed 11 measured ones by 0.06 mm/s on average, of a range of 1.9."}, "notes": ["The parameters are for atoms at rest. Velocities are for the γ ray of 89.4 keV. The coupling is eQVzz, for the excited level's tabulated quadrupole moment Q of +231 mb (Stone, IAEA, INDC(NDS)-0833, 2021). A site's number counts its element's sites in the structure's order.", "The hyperfine field rests on the calculated magnetic order, leaves out its orbital and dipolar parts, which can be as large, and isn't given as a value. In our tests on two oxides, with parallel spins, it was 0.9 and 2.9 times the measured one.", "The isomer shift is against Ru metal, from the density at the nucleus by a straight line that is fitted to the measured shifts of 11 sites. Four of those are complex ions, which we calculated in salts of our own choice. We haven't compared this nucleus's calculated couplings with measured ones.", "Spin–orbit coupling is left out, which can move the gradients at and beside Ta. In our tests it moved some heavy elements' by next to nothing, and Bi's in Bi₂Se₃ by over half.", "The gradients are those of the magnetic state, whose order, uneven filling of the orbitals or slight distortion can give a site a gradient or an asymmetry that the structure's symmetry forbids.", "Where the asymmetry is near 1, the signs and Vzz's axis say little.", "The remaining notes are on the crystal's structure and ground state.", "r²SCAN puts the magnetic metals Cr, Fe and Co too low in energy beside many of their compounds, so one that has been made can seem unstable, most of all where that element is among its competing phases.", "r²SCAN can give a metal moments that are too large, or that the real one lacks, and can choose the wrong order."], "structure": {"cell": {"a": 3.256, "b": 4.297, "c": 8.635}, "sites": [["Ta", "1a", 0, 0, 0], ["Ta", "2r", 0, 0.5, 0.2674], ["Fe", "1c", 0, 0, 0.5], ["Ru", "1f", 0.5, 0.5, 0], ["Ru", "1h", 0.5, 0.5, 0.5], ["Ru", "2s", 0.5, 0, 0.2481]], "relaxed_in": "r²SCAN", "starting_structure": "a calculated one from the Alexandria database"}, "values": {"sites": {"Ru1": {"isomer_shift_mm_per_s": -0.04, "quadrupole_coupling_mm_per_s": 0.32, "Vzz_1e21_V_per_m2": 4.17, "asymmetry": 0.86, "Vzz_axis": "along a", "contact_hyperfine_field_T": null}, "Ru2": {"isomer_shift_mm_per_s": -0.05, "quadrupole_coupling_mm_per_s": -0.45, "Vzz_1e21_V_per_m2": -5.85, "asymmetry": 0.34, "Vzz_axis": "along b", "contact_hyperfine_field_T": null}, "Ru3": {"isomer_shift_mm_per_s": -0.07, "quadrupole_coupling_mm_per_s": 0.36, "Vzz_1e21_V_per_m2": 4.62, "asymmetry": 0.37, "Vzz_axis": "along a", "contact_hyperfine_field_T": null}}, "mean_isomer_shift_mm_per_s": -0.06}, "ground_state": {"method": "r²SCAN", "program": "dft", "energy_above_hull_meV_per_atom": 35, "magnetic_order": "antiferromagnetic"}, "notes_on_the_results": {"notes": ["At Ru1 the calculation gives a contact hyperfine field of zero.", "At Ru2 the calculation gives a contact hyperfine field of zero.", "At Ru3 the calculation gives a contact hyperfine field of size 5.8 T.", "By Löwdin's projections, Ru1's d orbitals hold 7.33 electrons, and dxy + dx²−y² − (dxz + dyz)/2 − dz² is −0.07, with z along the axis of Vzz; Ru2's d orbitals hold 7.45 electrons, and dxy + dx²−y² − (dxz + dyz)/2 − dz² is −0.04, with z along the axis of Vzz; Ru3's d orbitals hold 7.38 electrons, and dxy + dx²−y² − (dxz + dyz)/2 − dz² is −0.02, with z along the axis of Vzz. These counts move charge from anions to cations, so they compare only between sites with like neighbours, and to about 0.03 electron. A positive imbalance makes Vzz more positive, but uneven p orbitals, which aren't counted, often outweigh it."]}, "run_times": {"this_property": ["r²SCAN single point with electric field gradients, 2 runs (16 atoms, spin-polarised): 28 s (352 k-points) and 51 s (792 k-points) on 16 vCPUs (AMD EPYC).", "r²SCAN single point (16 atoms, 352 k-points, spin-polarised): 35 s on 16 vCPUs (AMD EPYC).", "Together these used 30 vCPU-minutes."]}}